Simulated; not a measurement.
{"series": "Crystals in P4_132 with 8 Al, 4 C and 12 X in the primitive cell: Hall coefficients", "what_changes": "the element X, and at times its site or the structure's type", "about": "These values are gathered from the members' own records, and the series may have further members that aren't given here. A pair of members is compared in the methods that have both. The methods disagree on it if two put it in opposite orders, each by more than any stated margin, and it's otherwise too close to tell if one is within that margin. Signs are counted likewise. A percentage is null where the mean size is within the margin. Agreement between methods doesn't show that they're right.", "quantities": [{"quantity": "the mean weak-field Hall coefficient at 295 K, for equal mean free paths, in 1e-10 m³/C", "methods_and_checks": ["Plane-wave PAW DFT, on perfect crystals at zero pressure, some of which may really be disordered, or stable only at another pressure or temperature. The main method is r²SCAN. Every method takes the main one's 0 K lattice. The transport is semiclassical, and the scattering isn't calculated: all states are assumed to have equal paths. The mean is a third of the Hall tensor's trace, and is negative for electrons. Our Hall coefficients missed their lab check, which was fixed beforehand for equal paths. In 15 nonmagnetic compounds at room temperature, two of them silicides and none an aluminide, the main method's differed from the measured ones by a median 59%, with one sign wrong, and 5 of 14 elements' signs were wrong too. For equal times the compounds' differed by 57%, with no sign wrong. With the phonons' own scattering they differed by 39%, with no sign wrong, in the 14 that gave a value. Most of the measurements are of films or were read off figures, and three doubtful ones were left out. Other studies of three of our worst misses, which we looked for only afterwards, differ from those used by up to tenfold and lie nearer to ours, so these figures may overstate our errors up to twofold."], "members": [{"member": "Nb3Al2C (P4_132)", "note": "In HSE06 the program warned of a possible lower state, with a gap or unpaired spins, though true metals can get that warning too. None was searched for.", "r²SCAN": -13.0, "PBEsol": -14.4, "LAK": -11.8, "HSE06": -14.5, "r²SCAN with spin–orbit coupling": -13.3}, {"member": "Mo3Al2C (P4_132)", "note": "In HSE06 the program warned of a possible lower state, with a gap or unpaired spins, though true metals can get that warning too. None was searched for.", "r²SCAN": 8.86, "PBEsol": 7.74, "LAK": 9.78, "HSE06": 10.1, "r²SCAN with spin–orbit coupling": 7.2}, {"member": "Ta3Al2C (P4_132)", "note": "In HSE06 the program warned of a possible lower state, with a gap or unpaired spins, though true metals can get that warning too. None was searched for.", "r²SCAN": -14.3, "PBEsol": -14.8, "LAK": -13.6, "HSE06": -16.6, "r²SCAN with spin–orbit coupling": -15.9}], "agreement": {"margin": 0.05, "all methods": {"on_each_member's_sign": {"agree": 3, "disagree": 0}, "on_each_pair's_order": {"agree": 3, "disagree": 0}}, "PBEsol against r²SCAN": {"on_each_member's_sign": {"agree": 3, "disagree": 0}, "on_each_pair's_order": {"agree": 3, "disagree": 0}, "mean_difference": -1.01, "mean_absolute_difference_as_percent_of_the_mean_size": 8.4, "mean_absolute_difference_in_changes_between_members_as_percent_of_their_mean_size": 3.9}, "LAK against r²SCAN": {"on_each_member's_sign": {"agree": 3, "disagree": 0}, "on_each_pair's_order": {"agree": 3, "disagree": 0}, "mean_difference": 0.94, "mean_absolute_difference_as_percent_of_the_mean_size": 7.8, "mean_absolute_difference_in_changes_between_members_as_percent_of_their_mean_size": 2.2}, "HSE06 against r²SCAN": {"on_each_member's_sign": {"agree": 3, "disagree": 0}, "on_each_pair's_order": {"agree": 3, "disagree": 0}, "mean_difference": -0.853, "mean_absolute_difference_as_percent_of_the_mean_size": 13.9, "mean_absolute_difference_in_changes_between_members_as_percent_of_their_mean_size": 15.3}, "r²SCAN with spin–orbit coupling against r²SCAN": {"on_each_member's_sign": {"agree": 3, "disagree": 0}, "on_each_pair's_order": {"agree": 3, "disagree": 0}, "mean_difference": -1.19, "mean_absolute_difference_as_percent_of_the_mean_size": 9.8, "mean_absolute_difference_in_changes_between_members_as_percent_of_their_mean_size": 5.9}}}, {"quantity": "the mean weak-field Hall coefficient at 295 K, for equal relaxation times, in 1e-10 m³/C", "methods_and_checks": ["Plane-wave PAW DFT, on perfect crystals at zero pressure, some of which may really be disordered, or stable only at another pressure or temperature. The main method is r²SCAN. Every method takes the main one's 0 K lattice. The transport is semiclassical, and the scattering isn't calculated: all states are assumed to have equal times. The mean is a third of the Hall tensor's trace, and is negative for electrons. Our Hall coefficients missed their lab check, which was fixed beforehand for equal paths. In 15 nonmagnetic compounds at room temperature, two of them silicides and none an aluminide, the main method's differed from the measured ones by a median 59%, with one sign wrong, and 5 of 14 elements' signs were wrong too. For equal times the compounds' differed by 57%, with no sign wrong. With the phonons' own scattering they differed by 39%, with no sign wrong, in the 14 that gave a value. Most of the measurements are of films or were read off figures, and three doubtful ones were left out. Other studies of three of our worst misses, which we looked for only afterwards, differ from those used by up to tenfold and lie nearer to ours, so these figures may overstate our errors up to twofold."], "members": [{"member": "Nb3Al2C (P4_132)", "note": "In HSE06 the program warned of a possible lower state, with a gap or unpaired spins, though true metals can get that warning too. None was searched for.", "r²SCAN": -8.35, "PBEsol": -10.7, "LAK": -6.0, "HSE06": -8.47, "r²SCAN with spin–orbit coupling": -8.0}, {"member": "Mo3Al2C (P4_132)", "note": "In HSE06 the program warned of a possible lower state, with a gap or unpaired spins, though true metals can get that warning too. None was searched for.", "r²SCAN": 12.5, "PBEsol": 12.4, "LAK": 12.6, "HSE06": 11.7, "r²SCAN with spin–orbit coupling": 10.6}, {"member": "Ta3Al2C (P4_132)", "note": "In HSE06 the program warned of a possible lower state, with a gap or unpaired spins, though true metals can get that warning too. None was searched for.", "r²SCAN": -7.38, "PBEsol": -8.33, "LAK": -5.8, "HSE06": -8.68, "r²SCAN with spin–orbit coupling": -6.57}], "agreement": {"margin": 0.05, "all methods": {"on_each_member's_sign": {"agree": 3, "disagree": 0}, "on_each_pair's_order": {"agree": 2, "disagree": 1}}, "PBEsol against r²SCAN": {"on_each_member's_sign": {"agree": 3, "disagree": 0}, "on_each_pair's_order": {"agree": 3, "disagree": 0}, "mean_difference": -1.13, "mean_absolute_difference_as_percent_of_the_mean_size": 12.0, "mean_absolute_difference_in_changes_between_members_as_percent_of_their_mean_size": 10.8}, "LAK against r²SCAN": {"on_each_member's_sign": {"agree": 3, "disagree": 0}, "on_each_pair's_order": {"agree": 3, "disagree": 0}, "mean_difference": 1.34, "mean_absolute_difference_as_percent_of_the_mean_size": 14.3, "mean_absolute_difference_in_changes_between_members_as_percent_of_their_mean_size": 10.8}, "HSE06 against r²SCAN": {"on_each_member's_sign": {"agree": 3, "disagree": 0}, "on_each_pair's_order": {"agree": 2, "disagree": 1}, "mean_difference": -0.74, "mean_absolute_difference_as_percent_of_the_mean_size": 7.9, "mean_absolute_difference_in_changes_between_members_as_percent_of_their_mean_size": 5.7}, "r²SCAN with spin–orbit coupling against r²SCAN": {"on_each_member's_sign": {"agree": 3, "disagree": 0}, "on_each_pair's_order": {"agree": 3, "disagree": 0}, "mean_difference": -0.247, "mean_absolute_difference_as_percent_of_the_mean_size": 10.8, "mean_absolute_difference_in_changes_between_members_as_percent_of_their_mean_size": 13.0}}}, {"quantity": "the transverse magnetoresistance at 295 K, in 10 T and for a path of 10 nm, in %", "methods_and_checks": ["Plane-wave PAW DFT, on perfect crystals at zero pressure, some of which may really be disordered, or stable only at another pressure or temperature. The main method is r²SCAN. Every method takes the main one's 0 K lattice. The transport is semiclassical, and the scattering isn't calculated: all states are assumed to have equal paths. It's a mean over three axes at right angles, and has no lab check."], "members": [{"member": "Nb3Al2C (P4_132)", "note": "In HSE06 the program warned of a possible lower state, with a gap or unpaired spins, though true metals can get that warning too. None was searched for.", "r²SCAN": 4.0, "PBEsol": 4.4, "LAK": 3.7, "HSE06": 3.9, "r²SCAN with spin–orbit coupling": 4.2}, {"member": "Mo3Al2C (P4_132)", "note": "In HSE06 the program warned of a possible lower state, with a gap or unpaired spins, though true metals can get that warning too. None was searched for.", "r²SCAN": 4.1, "PBEsol": 4.2, "LAK": 4.0, "HSE06": 3.8, "r²SCAN with spin–orbit coupling": 4.9}, {"member": "Ta3Al2C (P4_132)", "note": "In HSE06 the program warned of a possible lower state, with a gap or unpaired spins, though true metals can get that warning too. None was searched for.", "r²SCAN": 4.5, "PBEsol": 4.8, "LAK": 4.3, "HSE06": 4.4, "r²SCAN with spin–orbit coupling": 4.8}], "agreement": {"margin": 0.01, "all methods": {"on_each_member's_sign": {"agree": 3, "disagree": 0}, "on_each_pair's_order": {"agree": 1, "disagree": 2}}, "PBEsol against r²SCAN": {"on_each_member's_sign": {"agree": 3, "disagree": 0}, "on_each_pair's_order": {"agree": 2, "disagree": 1}, "mean_difference": 0.267, "mean_absolute_difference_as_percent_of_the_mean_size": 6.3, "mean_absolute_difference_in_changes_between_members_as_percent_of_their_mean_size": 60.0}, "LAK against r²SCAN": {"on_each_member's_sign": {"agree": 3, "disagree": 0}, "on_each_pair's_order": {"agree": 3, "disagree": 0}, "mean_difference": -0.2, "mean_absolute_difference_as_percent_of_the_mean_size": 4.8, "mean_absolute_difference_in_changes_between_members_as_percent_of_their_mean_size": 40.0}, "HSE06 against r²SCAN": {"on_each_member's_sign": {"agree": 3, "disagree": 0}, "on_each_pair's_order": {"agree": 2, "disagree": 1}, "mean_difference": -0.167, "mean_absolute_difference_as_percent_of_the_mean_size": 4.0, "mean_absolute_difference_in_changes_between_members_as_percent_of_their_mean_size": 40.0}, "r²SCAN with spin–orbit coupling against r²SCAN": {"on_each_member's_sign": {"agree": 3, "disagree": 0}, "on_each_pair's_order": {"agree": 2, "disagree": 1}, "mean_difference": 0.433, "mean_absolute_difference_as_percent_of_the_mean_size": 10.3, "mean_absolute_difference_in_changes_between_members_as_percent_of_their_mean_size": 120.0}}}]}